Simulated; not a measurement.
{"formula": "VAuGa", "space_group": "P2_1/m", "property": "plasma frequency and Fermi velocity", "method": {"name": "r²SCAN", "program": "The DFT code and BoltzTraP2 26.3.1", "known_error": "In our tests on 28 metals, its plasma frequencies missed the measured ones by 13% in the median and were mostly too high, most of all in the magnets Fe and FeSn, at 1.7 and 2.6 times the measured."}, "notes": ["BoltzTraP2 interpolated the bands from 588 irreducible k-points. The sums over the Fermi surface are at 300 K, without spin–orbit coupling. The plasma frequency is Drude's, unscreened. All electrons are taken to have one mean free path λ, which isn't calculated. Correlations that make electrons heavier are left out.", "These are the figures of the magnetic order that is given, and can change much with that order.", "The remaining notes are on the crystal's structure and ground state.", "r²SCAN's large moments on V made several metals' volumes over 5% too large in our tests."], "caution": "The crystal's structure or ground state is in some doubt; see the notes after the results.", "structure": {"cell": {"a": 4.055, "b": 3.621, "c": 6.55, "beta": 101.96}, "sites": [["V", "2e", 0.2458, 0.25, 0.498], ["Au", "2e", 0.8379, 0.25, 0.8292], ["Ga", "2e", 0.6566, 0.25, 0.1917]], "relaxed_in": "r²SCAN", "starting_structure": "a calculated one from the Alexandria database"}, "values": {"plasma_frequency_eV": 3.57, "rms_fermi_velocity_1e5_m_per_s": 5.5, "resistivity_times_mean_free_path_1e-16_ohm_m2": 24.1, "lowest_plasma_frequency_eV": 2.15, "highest_plasma_frequency_eV": 4.66, "resistivity_times_mean_free_path_along_best_axis_1e-16_ohm_m2": 15.6, "resistivity_times_mean_free_path_along_worst_axis_1e-16_ohm_m2": 45.6}, "ground_state": {"method": "r²SCAN", "program": "dft", "energy_above_hull_meV_per_atom": 0, "magnetic_order": "antiferromagnetic"}, "notes_on_the_results": {"notes": ["The plasma frequency is 4.66 eV at 2° from a, 3.45 along b and 2.15 at 2° from the normal to the ab plane, with a root mean square of 3.57. On their own k-mesh, these sums have 0.25 states per eV and atom at the Fermi level.", "The resistivity times λ is 15.6 × 10⁻¹⁶ Ω m² at 5° from a, 25.9 along b and 45.6 at 5° from the normal to the ab plane, with a harmonic mean of 24.1.", "The remaining notes are on the crystal's structure and ground state.", "Only some starts reach its moments, and DFT often gives such a metal moments that the real one lacks, so this one's may not be real."]}, "run_times": {"this_property": ["r²SCAN single point with band energies, 3 runs (6 atoms, 910 k-points, spin-polarised): from 31 s (bands at 237 k-points) to 49 s (bands at 588 k-points) on 16 vCPUs (Intel Xeon), summing to 2.0 min.", "BoltzTraP2, band interpolation and Boltzmann transport, 2 runs (6 atoms, 8 bands): 9 s (237 irreducible k-points) and 9 s (588 irreducible k-points) on 4 vCPUs (AMD EPYC).", "Together these used 33 vCPU-minutes."]}}